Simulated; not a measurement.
{"material": "amorphous Al₆₃Si₃₂Ti₅ oxide", "nominal_atomic_percent": {"Al": 23.46, "O": 62.76, "Si": 11.92, "Ti": 1.86}, "how_its_cells_were_made": "The learned potential PET-MAD-S 1.6 cooled 6 melts of about 102 atoms (starting temperature 3500 to 4200 K) at 78 to 93 K/ps, with its pressure corrected to DFT's, to 45% of their starting temperature, and then to 300 K in a few ps. VASP, in r²SCAN+rVV10 without spin, then relaxed each glass's atoms and volume at 0 K. Springs kept the hot anions from pairing. So fast a quench leaves more disorder than a real glass has, and the composition may really crystallise or unmix.", "cell": "Number 1 of 6. One cell's values scatter about the glass's.", "atoms_in_the_cell": {"Al": 24, "O": 64, "Si": 12, "Ti": 2}, "structure": {"method": "A learned potential's quench, last relaxed in r²SCAN+rVV10 by our DFT code.", "cubic_cell_side_angstrom": 10.775, "positions_angstrom": {"Al": [[0.7, 8.25, 9.43], [2.61, 9.97, 7.5], [3.22, 0.22, 0.64], [3.64, 10.57, 4.59], [6.92, 6.21, 7.84], [0.66, 1.89, 1.14], [4.57, 5.23, 6.62], [6.77, 3.86, 2.44], [5.24, 5.35, 10.54], [9.7, 1.9, 9.94], [8.33, 4.88, 9.73], [4.53, 3.0, 4.35], [3.9, 4.28, 1.69], [1.67, 5.85, 8.16], [0.2, 6.4, 4.27], [0.99, 1.02, 5.77], [0.59, 3.04, 4.21], [7.08, 4.76, 5.21], [7.06, 1.34, 8.02], [3.9, 7.28, 8.66], [0.93, 0.04, 2.94], [9.37, 10.37, 4.17], [8.12, 7.45, 3.85], [2.43, 3.45, 6.61]], "O": [[0.99, 9.64, 8.33], [3.81, 4.25, 10.64], [4.48, 7.0, 10.43], [3.26, 9.35, 10.76], [5.6, 2.01, 8.65], [8.72, 6.08, 0.19], [2.97, 2.74, 8.21], [3.73, 7.94, 2.19], [0.08, 5.5, 1.28], [8.37, 3.67, 4.89], [7.06, 10.44, 7.68], [7.3, 7.8, 2.39], [1.44, 4.85, 6.73], [2.17, 7.33, 9.18], [3.56, 5.61, 8.04], [3.79, 0.14, 8.28], [3.66, 3.12, 2.91], [5.49, 7.28, 7.73], [2.74, 5.57, 2.0], [10.13, 9.97, 2.47], [8.17, 9.69, 0.7], [1.62, 0.43, 1.3], [1.61, 3.44, 1.23], [8.71, 5.4, 8.02], [0.75, 4.71, 3.61], [8.17, 7.6, 7.39], [7.42, 6.37, 4.92], [6.29, 4.9, 6.79], [0.42, 1.88, 2.92], [9.4, 0.48, 8.99], [8.37, 4.5, 2.21], [6.47, 2.15, 2.24], [1.6, 7.43, 3.92], [8.36, 0.91, 4.7], [10.64, 9.08, 10.73], [8.6, 3.2, 9.91], [2.55, 0.02, 5.93], [6.6, 5.39, 9.46], [4.87, 1.09, 4.25], [6.67, 10.33, 2.78], [8.11, 2.2, 7.01], [0.63, 1.08, 7.44], [9.6, 9.86, 6.84], [9.59, 6.68, 3.06], [5.96, 4.0, 4.06], [4.43, 0.38, 1.83], [0.28, 10.69, 4.61], [2.44, 9.93, 3.34], [9.83, 0.96, 0.72], [3.52, 8.46, 7.22], [1.25, 4.72, 9.44], [1.96, 2.44, 5.2], [8.56, 8.94, 4.68], [10.15, 6.53, 5.79], [5.62, 4.81, 1.43], [3.45, 1.61, 10.35], [4.04, 3.7, 5.9], [0.64, 2.24, 10.13], [10.75, 7.02, 8.29], [6.1, 8.85, 5.84], [5.72, 8.95, 0.68], [3.96, 8.79, 4.7], [4.4, 6.53, 5.5], [10.37, 2.35, 5.48]], "Si": [[10.45, 10.67, 7.92], [8.73, 2.26, 5.53], [9.27, 5.72, 1.66], [2.87, 8.31, 3.51], [4.77, 7.97, 6.14], [4.25, 8.3, 0.69], [9.72, 10.07, 0.85], [6.97, 9.17, 1.66], [4.05, 1.6, 8.83], [5.68, 0.85, 2.69], [9.54, 6.63, 7.27], [1.34, 4.86, 2.01]], "Ti": [[7.76, 9.28, 6.53], [2.17, 3.4, 9.98]]}}, "density": {"method": "The volume that VASP's r²SCAN+rVV10 gave after the learned potential's quench.", "known_error": "It was 4% from the measured density (root mean square) in 45 oxide glasses and dense films.", "g_per_cm3": 2.79}, "thermal_conductivity": {"method": "Calculated by the harmonic theory of Allen and Feldman, in r²SCAN+rVV10 without spin, by our plane-wave PAW DFT code. That relaxed the cell's atoms again at its volume, to 0.003 eV/Å, and found its force constants by perturbation theory, at 500 eV and Γ. They were interpolated to 4×4×4 wavevectors, with the long-ranged forces of the Born charges. A mode's diffusivity sums its couplings to the others by the heat flux, and we gave that sum's delta function a Gaussian's standard deviation of 1.5 meV, which is four spacings of the lower half of the modes. The modes have Bose–Einstein statistics, and the structure is frozen at every temperature. Anharmonicity, the long free paths of sound waves, any electrons' heat and a film's interfaces are left out.", "known_error": "It usually reads low, and it failed its check on films. For about 55 bulk oxide glasses at room temperature, it gave a median 0.8 of the measured value, and 0.65 to 1.1 for eight in ten. About a quarter of those were measured as diffusivities, which we multiplied by our own heat capacities. For 19 oxide and nitride films the median was 0.8 too, but that range was 0.5 to 1.6, and it predicted the changes between one laboratory's films no better than assuming none. In–Zn and In–Ga–Zn oxides read 0.45 to 0.75, and no oxide of Hf or Zr could be checked. Other temperatures are nearly unchecked, and the cold values can be much lower still, as Si₃N₄'s was at 100 K.", "at_300_k_w_per_m_k": 1.14, "along_x_y_and_z_at_300_k_w_per_m_k": [1.27, 1.07, 1.07], "by_temperature_w_per_m_k": {"100 K": 0.488, "150 K": 0.73, "200 K": 0.909, "250 K": 1.04, "300 K": 1.14, "400 K": 1.27, "500 K": 1.35, "600 K": 1.4}}, "dielectric_response": {"method": "Perturbation theory in r²SCAN+rVV10 by our DFT code, on a shifted 2×2×2 mesh, with the ions' part from the harmonic modes at Γ. One soft mode can dominate that part in a cell.", "known_error": "These weren't themselves checked against measurements. In 356 oxide cells both constants were a median 2% above those of a method in VASP, whose static constant erred by about 25% against measured oxides. That one was 1.6 to 1.8 times too high for five of nine films with much La or Zr, and only 0.4 to 0.6 of the four highest measured constants, those of Nb₂O₅, SrTa₂O₆, LaLuO₃ and a bismuth borate.", "electronic_dielectric_constant": 2.66, "static_dielectric_constant": 7.3, "mean_born_charges_e": {"Al": 2.74, "O": -1.77, "Si": 3.25, "Ti": 4.13}}, "run_times": ["r²SCAN+rVV10 relaxation, perturbation theory with a field and Allen–Feldman sums in our DFT code (102 atoms): 366 s on 16 vCPUs (AMD EPYC)."]}